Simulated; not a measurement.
{"material": "amorphous SiO₂/largely crystalline HfO₂ with an oxide layer of 75% Sn and 25% Nb", "family": "dipole layers between amorphous silica and largely crystalline hafnia", "design": {"dopant": "Sn", "codopant": "Nb", "share": 25}, "added_cations_1e14_per_cm2": {"Nb": 1.81, "Sn": 5.44}, "method": "Learned potentials made this structure. NEP89 quenched the two films, and PET-MAD relaxed them, and then, with every mass set to 25 u, melted the middle of the stack at 5000 K, held it at 3200 K for 4.5 ps, cooled it to 1400 K in 9 ps and then to 100 K, and relaxed it. r²SCAN at 500 eV (PAW, Γ point, dipole correction) then relaxed it for up to 12 steps, towards 0.12 eV/Å. Atoms tagged 0 stayed where the potentials put them, and those tagged 2 moved as one body. The undoped stacks' and crystalline oxides' values were calculated beforehand in the DFT code, with the same PAW files. A threshold shift is the vacuum step of a blank, which is the same stack with a layer of HfO₂, less this stack's.", "check_against_measurements": "This method missed its check: for six elements, differences between mean shifts were 0.32 V off, where 0.25 was allowed and predicting no change gives 0.44. That supports a large change's direction, and not its size. The other quantities are unchecked. No measured shift was compared for Nb. No measured shift was compared for Sn.", "limits": "There is no silicon channel, gate metal or fixed charge, and the layer was put at the interface by hand. The potentials have no explicit long-range electrostatics. PET-MAD's energies favour large dipoles more than r²SCAN's do, so it probably exaggerates differences between layers. The slab's free faces can set its gap. The melt's height is fixed by an assumed volume for each oxide, which the added thickness mostly repeats.", "note": "This is one small glass. Its step scatters from glass to glass by 0.6 to 1.2 V, depending on the layer, so only the mean of many is a prediction. A state's shares are as the DFT code divides it among the atoms, and another division would give other shares.", "zero_of_the_shifts": "The blank only adds HfO₂ to HfO₂, which should shift nothing, yet its vacuum step lies 0.26 ± 0.05 V from that of the stack with no layer, for an unknown cause. So the zero of these shifts is unsure by about that much, and those from the blank were mostly more negative than the measured ones. This layer's mean shift is negative from the blank and positive from the stack with no layer, so the calculation doesn't show which way it moves a threshold.", "threshold_shift_of_all_cells_V": {"mean": -0.129, "standard_error": 0.076, "cells": 112, "mean_from_the_stack_with_no_layer": 0.129}, "r2SCAN": {"vacuum_step_hafnia_less_silica_eV": -0.92, "slab_gap_eV": 2.622, "highest_filled_state_shares": {"O": 0.95, "Si": 0.0, "Hf": 0.04, "Nb": 0.0, "Sn": 0.0}, "lowest_empty_state_shares": {"O": 0.57, "Si": 0.03, "Hf": 0.01, "Nb": 0.04, "Sn": 0.35}, "threshold_shift_V": -0.508, "largest_force_left_eV_per_angstrom": 0.03, "dopants": {"Nb": {"effective_coordination_number": 4.99, "oxygen_bond_angstrom": 1.945, "share_of_its_oxygens_on_Si": 0.1, "share_of_its_oxygens_on_Hf": 0.4}, "Sn": {"effective_coordination_number": 4.87, "oxygen_bond_angstrom": 2.019, "share_of_its_oxygens_on_Si": 0.4, "share_of_its_oxygens_on_Hf": 0.4}}, "Si_O_Si_bridges": 42, "oxygens_on_one_Si": 12, "O_O_bonds": 0}, "structure_from_the_learned_potentials": {"cell_angstrom": [10.5, 10.5, 29.0], "elements": "O Si Si Si O O O Si O O O Si Si O Si O Si Si Si O Si O O Si O O O Si Si O O O O O Si O O Si O O Si O O O O Si O O Si O O O O Si O Si O O O Si Si O O Si O O O O O O O O O O O O O O O Hf O O O Hf O O O Hf O O Hf O Hf O O O O Hf O O O Hf O O Hf O O Hf Hf Hf O O O Hf O Hf O O O O O Hf Hf Hf Hf O O O Hf Hf O O Hf O O O Hf Hf Hf O Hf O O O Nb O Sn O O O O O Sn Sn O O O O O O O O Nb O O Sn Sn O Sn", "tags": "0011110000011011100100011010011000111010011111001101010011111000110111101221211111121212122121112112222112212112212122121212211112221222112122211111111111111111111111111", "positions_angstrom": [[3.377, 3.662, 5.727], [4.443, 4.417, 6.711], [7.173, 6.528, 8.924], [5.342, 1.47, 14.469], [3.815, 3.578, 17.944], [1.7, 8.502, 12.244], [4.053, 10.207, 8.176], [3.452, 9.07, 7.173], [10.32, 10.194, 5.541], [0.429, 7.787, 6.824], [9.6, 4.135, 7.038], [6.391, 1.398, 11.475], [4.154, 0.346, 9.698], [0.727, 4.237, 5.083], [1.422, 4.061, 13.122], [3.572, 1.845, 9.614], [2.807, 9.722, 12.34], [1.226, 7.245, 8.172], [0.24, 4.218, 8.157], [2.945, 4.526, 12.825], [5.361, 7.169, 6.655], [0.87, 9.965, 7.996], [9.397, 2.346, 5.05], [8.024, 9.617, 12.289], [0.583, 1.403, 9.906], [4.699, 8.564, 6.269], [8.642, 0.134, 16.312], [9.644, 3.925, 5.452], [10.428, 0.563, 8.671], [2.163, 0.547, 13.054], [9.283, 10.072, 9.282], [4.219, 6.012, 6.588], [7.773, 5.666, 7.683], [6.551, 6.678, 5.663], [0.667, 2.935, 10.441], [5.816, 4.666, 12.602], [10.068, 3.74, 9.549], [0.819, 9.331, 6.495], [6.955, 9.351, 18.357], [2.749, 7.837, 8.01], [1.814, 3.294, 5.93], [8.259, 7.612, 9.425], [0.599, 3.155, 12.032], [5.418, 1.37, 12.811], [4.264, 6.647, 12.148], [4.306, 5.036, 12.097], [6.019, 4.172, 6.318], [0.948, 5.666, 8.268], [9.47, 8.565, 9.914], [0.546, 5.452, 13.391], [9.992, 1.498, 7.417], [9.262, 8.838, 11.541], [1.41, 1.772, 5.52], [3.518, 3.44, 9.601], [2.364, 9.515, 6.045], [7.235, 5.285, 6.173], [5.662, 0.583, 10.262], [2.0, 3.75, 10.029], [0.389, 7.86, 9.493], [8.314, 0.755, 14.83], [6.994, 4.458, 11.458], [4.112, 3.984, 8.236], [5.928, 7.349, 8.183], [10.37, 1.303, 5.836], [6.853, 5.519, 10.19], [8.248, 9.847, 13.916], [1.483, 3.366, 7.528], [3.305, 10.011, 10.811], [7.8, 0.633, 11.754], [6.831, 2.899, 11.004], [4.345, 4.304, 10.666], [8.346, 4.826, 5.057], [1.903, 4.845, 16.516], [3.414, 5.23, 22.133], [10.413, 10.479, 22.13], [8.623, 1.335, 20.268], [6.913, 7.758, 21.942], [3.471, 0.97, 18.39], [4.469, 2.73, 14.956], [3.444, 7.81, 19.785], [5.238, 6.572, 20.222], [1.649, 1.338, 20.208], [10.262, 9.298, 17.882], [10.414, 3.756, 23.518], [1.823, 9.087, 19.446], [8.662, 2.463, 23.89], [5.113, 3.812, 20.08], [1.663, 1.093, 22.412], [9.909, 7.275, 14.632], [5.163, 7.715, 23.898], [3.414, 3.755, 23.515], [10.321, 6.625, 18.272], [5.165, 1.092, 22.412], [8.668, 3.838, 20.237], [1.602, 6.67, 20.282], [6.679, 8.784, 12.003], [3.412, 2.504, 21.929], [8.58, 0.131, 18.577], [5.177, 1.3, 20.297], [1.667, 4.903, 23.949], [3.413, 10.477, 22.126], [8.663, 6.348, 22.43], [1.663, 2.462, 23.883], [4.736, 0.189, 15.345], [1.478, 5.339, 18.369], [8.664, 10.159, 23.946], [10.414, 5.232, 22.137], [6.951, 7.959, 19.817], [10.412, 9.012, 23.525], [1.548, 0.239, 18.201], [4.373, 8.827, 17.624], [5.164, 2.461, 23.884], [10.406, 2.508, 21.931], [5.184, 5.193, 18.548], [5.164, 4.902, 23.948], [10.474, 8.006, 19.74], [10.404, 7.759, 21.943], [8.661, 7.716, 23.904], [5.426, 7.876, 15.189], [6.912, 2.506, 21.93], [8.166, 5.192, 15.646], [8.663, 1.096, 22.415], [6.913, 2.729, 19.847], [5.166, 6.344, 22.426], [6.915, 3.755, 23.518], [6.861, 1.326, 18.344], [5.092, 9.091, 20.101], [10.321, 1.318, 18.363], [5.285, 10.491, 18.673], [3.414, 9.011, 23.521], [6.916, 5.231, 22.134], [1.665, 10.158, 23.943], [10.414, 2.736, 19.816], [5.162, 10.158, 23.944], [1.661, 7.716, 23.896], [8.665, 4.904, 23.95], [2.931, 3.222, 16.152], [3.446, 2.568, 19.767], [6.914, 9.01, 23.524], [1.762, 3.832, 19.723], [1.664, 6.345, 22.426], [6.914, 10.478, 22.13], [3.411, 7.756, 21.941], [8.656, 6.634, 20.28], [3.793, 9.029, 15.84], [5.366, 5.494, 16.515], [1.221, 7.612, 13.9], [4.006, 9.198, 13.322], [1.552, 3.074, 14.387], [7.139, 6.706, 13.906], [1.713, 1.619, 16.401], [9.588, 1.626, 14.353], [8.914, 5.639, 13.858], [8.632, 5.26, 18.733], [10.223, 4.114, 18.262], [7.984, 7.894, 16.443], [2.731, 7.54, 15.121], [6.971, 6.546, 18.261], [6.994, 4.09, 18.337], [0.474, 9.554, 14.732], [6.937, 1.576, 14.856], [2.249, 9.715, 16.56], [6.784, 6.536, 15.936], [8.431, 4.712, 12.194], [8.784, 9.143, 20.009], [5.489, 7.797, 13.175], [9.599, 8.835, 16.003], [3.364, 6.304, 18.458], [0.985, 1.07, 14.569]]}, "structure_after_r2SCAN": {"cell_angstrom": [10.5, 10.5, 29.0], "elements": "O Si Si Si O O O Si O O O Si Si O Si O Si Si Si O Si O O Si O O O Si Si O O O O O Si O O Si O O Si O O O O Si O O Si O O O O Si O Si O O O Si Si O O Si O O O O O O O O O O O O O O O Hf O O O Hf O O O Hf O O Hf O Hf O O O O Hf O O O Hf O O Hf O O Hf Hf Hf O O O Hf O Hf O O O O O Hf Hf Hf Hf O O O Hf Hf O O Hf O O O Hf Hf Hf O Hf O O O Nb O Sn O O O O O Sn Sn O O O O O O O O Nb O O Sn Sn O Sn", "tags": "0011110000011011100100011010011000111010011111001101010011111000110111101221211111121212122121112112222112212112212122121212211112221222112122211111111111111111111111111", "positions_angstrom": [[3.377, 3.662, 5.727], [4.443, 4.417, 6.711], [7.181, 6.538, 8.91], [5.546, 1.378, 14.316], [4.027, 3.41, 17.73], [1.879, 8.416, 12.112], [4.053, 10.207, 8.176], [3.452, 9.07, 7.173], [10.32, 10.194, 5.541], [0.429, 7.787, 6.824], [9.6, 4.135, 7.038], [6.549, 1.364, 11.329], [4.261, 0.336, 9.66], [0.727, 4.237, 5.083], [1.574, 3.992, 13.047], [3.599, 1.799, 9.623], [2.978, 9.632, 12.259], [1.226, 7.245, 8.172], [0.24, 4.218, 8.157], [3.093, 4.484, 12.797], [5.361, 7.169, 6.655], [0.87, 9.965, 7.996], [9.397, 2.346, 5.05], [8.127, 9.599, 12.185], [0.611, 1.382, 9.894], [4.699, 8.564, 6.269], [8.824, 0.053, 16.148], [9.644, 3.925, 5.452], [10.428, 0.563, 8.671], [2.357, 0.467, 12.953], [9.28, 10.062, 9.253], [4.219, 6.012, 6.588], [7.773, 5.666, 7.683], [6.551, 6.678, 5.663], [0.723, 2.914, 10.415], [5.965, 4.567, 12.557], [10.104, 3.721, 9.554], [0.819, 9.331, 6.495], [7.175, 9.179, 18.143], [2.749, 7.837, 8.01], [1.814, 3.294, 5.93], [8.273, 7.62, 9.384], [0.703, 3.085, 12.004], [5.593, 1.267, 12.662], [4.445, 6.558, 12.015], [4.458, 4.947, 12.053], [6.019, 4.172, 6.318], [0.948, 5.666, 8.268], [9.495, 8.555, 9.868], [0.708, 5.385, 13.263], [9.992, 1.498, 7.417], [9.361, 8.784, 11.493], [1.41, 1.772, 5.52], [3.563, 3.39, 9.594], [2.364, 9.515, 6.045], [7.235, 5.285, 6.173], [5.8, 0.602, 10.097], [2.053, 3.739, 10.01], [0.408, 7.853, 9.48], [8.487, 0.713, 14.692], [7.114, 4.41, 11.375], [4.112, 3.984, 8.236], [5.928, 7.349, 8.183], [10.37, 1.303, 5.836], [6.889, 5.529, 10.174], [8.355, 9.801, 13.799], [1.483, 3.366, 7.528], [3.512, 9.929, 10.763], [7.96, 0.608, 11.614], [6.969, 2.869, 10.873], [4.458, 4.165, 10.658], [8.346, 4.826, 5.057], [2.142, 4.75, 16.287], [3.643, 5.021, 21.872], [10.642, 10.27, 21.868], [8.837, 1.154, 20.026], [7.141, 7.548, 21.681], [3.697, 0.794, 18.155], [4.647, 2.632, 14.743], [3.676, 7.642, 19.531], [5.474, 6.387, 19.963], [1.877, 1.146, 19.952], [10.479, 9.136, 17.636], [10.642, 3.547, 23.257], [2.038, 8.892, 19.193], [8.891, 2.254, 23.628], [5.341, 3.627, 19.841], [1.892, 0.884, 22.151], [10.066, 7.228, 14.405], [5.391, 7.506, 23.637], [3.643, 3.546, 23.254], [10.534, 6.458, 17.999], [5.394, 0.883, 22.151], [8.895, 3.657, 19.971], [1.812, 6.472, 20.011], [6.758, 8.817, 11.864], [3.641, 2.295, 21.668], [8.793, -0.041, 18.367], [5.41, 1.113, 20.042], [1.896, 4.694, 23.688], [3.642, 10.268, 21.865], [8.892, 6.139, 22.168], [1.891, 2.253, 23.622], [4.999, 0.083, 15.198], [1.699, 5.184, 18.148], [8.892, 9.95, 23.685], [10.643, 5.023, 21.876], [7.164, 7.774, 19.572], [10.641, 8.803, 23.264], [1.763, 0.077, 17.996], [4.565, 8.65, 17.408], [5.392, 2.252, 23.623], [10.635, 2.299, 21.67], [5.393, 5.005, 18.316], [5.393, 4.692, 23.687], [10.693, 7.816, 19.49], [10.633, 7.55, 21.682], [8.889, 7.507, 23.643], [5.606, 7.712, 15.018], [7.141, 2.296, 21.669], [8.349, 5.074, 15.423], [8.892, 0.886, 22.154], [7.136, 2.549, 19.6], [5.394, 6.135, 22.165], [7.144, 3.546, 23.256], [7.081, 1.159, 18.1], [5.31, 8.91, 19.859], [10.534, 1.144, 18.142], [5.506, 10.317, 18.427], [3.642, 8.802, 23.26], [7.144, 5.022, 21.873], [1.893, 9.949, 23.682], [10.638, 2.567, 19.57], [5.391, 9.948, 23.683], [1.889, 7.507, 23.635], [8.894, 4.694, 23.689], [3.134, 3.109, 15.954], [3.674, 2.377, 19.528], [7.142, 8.801, 23.263], [1.981, 3.639, 19.466], [1.892, 6.136, 22.165], [7.143, 10.268, 21.868], [3.64, 7.546, 21.68], [8.872, 6.433, 20.003], [3.998, 8.911, 15.624], [5.555, 5.312, 16.276], [1.407, 7.516, 13.757], [4.168, 9.085, 13.244], [1.709, 2.969, 14.275], [7.341, 6.653, 13.696], [1.91, 1.505, 16.249], [9.773, 1.542, 14.189], [9.092, 5.591, 13.668], [8.855, 5.077, 18.457], [10.452, 3.943, 18.009], [8.158, 7.788, 16.219], [2.918, 7.394, 14.949], [7.166, 6.38, 17.984], [7.218, 3.922, 18.091], [0.634, 9.475, 14.551], [7.132, 1.562, 14.697], [2.466, 9.611, 16.305], [6.956, 6.404, 15.765], [8.584, 4.637, 12.04], [9.012, 8.945, 19.773], [5.676, 7.704, 13.015], [9.741, 8.751, 15.782], [3.596, 6.128, 18.226], [1.153, 0.972, 14.441]]}, "run_times": ["melt and quench of 2 cells with the learned potential PET-MAD, 64 runs (169 atoms): 3,264 to 5,570 s each on 4 vCPUs (AMD EPYC, Intel Xeon).", "r²SCAN relaxation, 126 runs (169 atoms): 157 to 1,310 s each on 16 vCPUs (AMD EPYC, Intel Xeon).", "HSE06 single point, 3 runs (169 atoms): 434 to 859 s each on 16 vCPUs (AMD EPYC, Intel Xeon)."]}